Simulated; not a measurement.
{"formula": "CaIrIn", "space_group": "Pnma", "property": "relaxed structure and formation energy", "method": {"name": "r²SCAN", "program": "our DFT code", "known_error": "On alloys and other crystals with few anions or none in our tests, it missed measured formation enthalpies by 0.05 eV per atom and volumes by 1.5% on average. Its competing phases and elements may have used any of our builds. Put on one zero, their energies agreed within 0.13 meV per atom in nine of ten, but about one magnetic run in fifty ended in another state."}, "notes": ["A learned potential took the relaxation's first steps, and DFT finished it. No distortion of lower symmetry was looked for, except any that an order of spins or orbitals brings, so the crystal may be unstable against one.", "The values with spin–orbit coupling rest on a further run, with no atom moved. All the others leave it out. In our tests on six compounds, our DFT code and VASP differed by 0.01 eV per atom on average in the coupling's effect on the formation energy.", "The hull is built from a list of measured and predicted phases of these elements, in the same method. Most of those were relaxed by a learned potential and then loosely by DFT, which in a few left the potential's cell as it was.", "In our tests the cohesive energies of 22 transition metals missed by 0.4 eV per atom on average, and a compound carries its elements' errors in proportion.", "The states at the Fermi level are averaged over about 0.1 eV.", "The formation energy is relative to fcc Ca, fcc Ir and tetragonal In.", "Our list of phases has no other structure of this formula, so none was compared."], "values": {"formation_energy_eV_per_atom": -0.53, "energy_above_hull_meV_per_atom": 39, "cohesive_energy_eV_per_atom": 4.4, "band_gap_eV": 0.0, "states_at_fermi_level_per_eV_per_atom": 0.45, "unenhanced_sommerfeld_coefficient_mJ_per_K2_per_mol_of_atoms": 1.07, "density_g_per_cm3": 8.81, "volume_Å3_per_atom": 21.8, "magnetic_order": "none", "formation_energy_with_spin_orbit_eV_per_atom": -0.505, "band_gap_with_spin_orbit_eV": 0.0, "states_at_fermi_level_with_spin_orbit_per_eV_per_atom": 0.47, "dimensions_of_bonding": 3, "is_polar": false, "nearest_neighbours_Å": {"Ir–In": 2.72, "Ca–Ir": 3.07}, "neighbours": {"Ca": "5 Ir (1 at 3.07, 2 at 3.11 and 2 at 3.12 Å), 6 In at 3.29 to 3.39 Å and 2 Ca at 3.64 Å", "Ir": "4 In (1 at 2.72, 2 at 2.73 and 1 at 2.77 Å) and 5 Ca (1 at 3.07, 2 at 3.11 and 2 at 3.12 Å)", "In": "4 Ir (1 at 2.72, 2 at 2.73 and 1 at 2.77 Å), 6 Ca at 3.29 to 3.39 Å and 2 In at 3.30 Å [distorted cuboctahedron]"}, "lowest_mixture_of_other_formulas": [{"formula": "CaIn2", "space_group": "P6_3/mmc", "share_of_atoms": 0.5, "formation_energy_eV_per_atom": -0.594, "structure_is_from": "the Materials Project"}, {"formula": "CaIr2", "space_group": "P6_3/mmc", "share_of_atoms": 0.5, "formation_energy_eV_per_atom": -0.545, "structure_is_by_analogy": true}], "energy_above_that_mixture_meV_per_atom": 39}, "structure": {"cell": {"a": 7.298, "b": 4.342, "c": 8.257}, "sites": [["Ca", "4c", 0.0242, 0.25, 0.1759], ["Ir", "4c", 0.2768, 0.25, 0.8793], ["In", "4c", 0.1517, 0.25, 0.5687]], "relaxed_in": "r²SCAN", "before_relaxation": {"source": "a guess, made by putting other elements into another crystal's structure, and relaxing or resizing it with learned potentials", "space_group": "Pnma", "cell": {"a": 7.296, "b": 4.356, "c": 8.25}, "sites": [["Ca", "4c", 0.0268, 0.25, 0.1758], ["Ir", "4c", 0.275, 0.25, 0.8815], ["In", "4c", 0.1499, 0.25, 0.5687]]}}, "notes_on_the_results": {"notes": ["The relaxed crystal is itself among the listed phases, one built by analogy with a form of CaRhIn.", "No lower state came from starting with parallel or opposed spins."]}, "run_times": {"relaxation_and_ground_state": ["The learned potential PET-MAD, first guess at the structure, which DFT may not use (12 atoms): 10 s on 4 vCPUs (AMD EPYC).", "Our DFT code, r²SCAN single point, 8 runs (12 atoms): from 17 s (144 k-points, light settings) to 59 s (144 k-points, spin-polarised, light settings) on 4 vCPUs (Intel Xeon), summing to 5.0 min.", "Our DFT code, r²SCAN single point, 4 runs: from 11 s (12 atoms, 360 k-points) to 20 s (24 atoms, 72 k-points, spin-polarised, light settings) on 16 vCPUs, summing to 57 s.", "Our DFT code, r²SCAN relaxation (12 atoms, 160 k-points, 5 steps): 12 s on 16 vCPUs (AMD EPYC).", "Our DFT code, r²SCAN single point with band energies (12 atoms, 168 k-points, bands at 170 k-points): 14 s on 16 vCPUs (AMD EPYC).", "Our DFT code, r²SCAN single point with density of states (12 atoms, 72 k-points, 576-point k-mesh for the density of states): 12 s on 16 vCPUs (AMD EPYC).", "Our DFT code, r²SCAN+SOC single point with density of states (12 atoms, 72 k-points, 576-point k-mesh for the density of states): 35 s on 16 vCPUs (AMD EPYC).", "Together these used 56 vCPU-minutes."]}}